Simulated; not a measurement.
{"formula": "CaPd2P2", "space_group": "I4/mmm", "property": "optical response and colour of a metal", "method": {"name": "r²SCAN", "program": "dft", "known_error": "In our tests on 21 metals, its reflectance near 633 nm missed the measured one by 4 percentage points in the median, but by 19 to 28 in copper, TiN and AuAl₂, and in an earlier test by 38 in VN."}, "notes": ["The spectrum is that of independent particles, without local fields or spin–orbit coupling. The free electrons' damping isn't calculated, but taken as 0.1 eV. The transitions between bands are smeared by 0.1 eV, and their lifetimes, which would smooth peaks and dips, are left out.", "A reflectance is a flat surface's at normal incidence, and the colour is that of its mirror reflection in daylight. They and ε are means over polarisations. The film is free-standing and has that mean ε, and the sunlight is AM1.5G. The sphere is far smaller than the wavelength, and a value for a range is a mean over photon energy. The dip is the lowest clear local minimum from 390 to 750 nm, and its place is only rough.", "The lowest plasmon is taken as the first energy at which ε₁ rises through zero with an ε₂ under 2, or under 5 if that zero is sharp. The strongest peak of energy loss can lie far higher. Over 8 eV ε₁ often grazes zero, so the plasmon can be many eV wide, and another zero could have counted. Its energy hasn't been tested against measurement."], "caution": "The crystal's structure or ground state is in some doubt; see the notes after the results.", "values": {"unscreened_plasma_energy_of_free_electrons_eV": 5.08, "least_unscreened_plasma_energy_over_polarisations_eV": 4.46, "polarisation_of_plasmon_and_onset": "along c", "lowest_plasmon_eV": 15.34, "interband_onset_eV": null, "reflectance_percent": {"450 nm": 39, "550 nm": 43, "633 nm": 41, "650 nm": 40}, "permittivity_at_633_nm": {"ε1": 3.5, "ε2": 13}, "dip_in_reflectance": {"wavelength_nm": 700, "reflectance_percent": 39}, "interband_ε2": {"0.5 eV": 13, "0.75 eV": 6.9, "1 eV": 8.9, "1.25 eV": 12, "1.5 eV": 12, "2 eV": 13, "3 eV": 6.6, "5 eV": 6.5}, "colour_CIELAB": {"L*": 71, "a*": 0, "b*": 4, "C*": 4}, "sunlight_absorbed_by_an_opaque_piece_percent": 51, "daylight_through_a_10_nm_film_percent": 36, "width_of_hyperbolic_range_eV": 0.09, "absorption_of_a_small_sphere_in_water_um2_per_um3": {"400 to 700 nm": 18, "700 to 1350 nm": 11}, "mean_interband_ε2_from_800_to_2500_nm": 9.8}, "structure": {"cell": {"a": 4.143, "c": 9.705}, "sites": [["Ca", "2a", 0, 0, 0], ["Pd", "4d", 0, 0.5, 0.25], ["P", "4e", 0, 0, 0.3884]], "relaxed_in": "r²SCAN", "starting_structure": "a calculated one from the Materials Project"}, "ground_state": {"method": "r²SCAN", "program": "dft", "energy_above_hull_meV_per_atom": 0, "magnetic_order": "none"}, "notes_on_the_results": {"notes": ["The free electrons' plasma energy is 5.08 eV (4.5 across c and 6.1 along c). The plasmon is given for light polarised along c, where the crystal conducts best. That polarisation's ε₁ first rises through zero at 3.45 eV, but with an ε₂ of 4.3 that is too damped to count as a plasmon. With such a loss a zero counts only if its width is under a fifth of its energy, and this one's is 0.90 eV. The lowest zero that is sharp, or has little loss, is the plasmon at 15.34 eV.", "Up to 8 eV, the mean ε₂ of the transitions between bands has local peaks of 13 at 1.4 eV, 14 at 2.1 eV and 9.2 at 3.4 eV. For light polarised along c, the ε₂ of the transitions between bands is already over 1 at 0.3 eV, the lowest energy that is looked at, so no onset is given. A clear window, in which it stays under 1 just above the plasmon, is looked for only where the plasmon lies under 5 eV.", "At 633 nm, by axis, ε is 5.6 + 9.5i across c and −0.65 + 20i along c. Depending on the polarisation, it reflects 35% across c and 54% along c, a contrast of 19 points.", "Between 0.5 and 5 eV, a small sphere of it in water absorbs with its most prominent peak at 1.05 eV, where its cross-section for each volume is 12 μm² per μm³ and ε is −3.4 + 6.9i for the polarisation that absorbs most. By 5 eV that cross-section has risen further, to 53. The sphere's plasmon needs ε₁ near −3.5 and a small ε₂.", "From 2.78 eV to 2.87 eV the crystal is hyperbolic: ε₁ is negative for one polarisation and positive for another, and in both larger in size than ε₂. The loss matters least at 2.84 eV, where ε is 6.9 + 5.6i across c and −6.2 + 6.0i along c. Its lower end is set by the negative ε₁, where ε is −7.2 + 7.2i along c. Its upper end is set by the negative ε₁, where ε is −5.5 + 5.5i along c.", "The remaining notes are on the crystal's structure and ground state.", "Learned potentials relaxed some other structures of this formula and put them higher, and DFT didn't calculate them, so one may still be lower."]}, "run_times": {"this_property": ["r²SCAN single point with independent-particle optics (5 atoms, 864 k-points, 41 empty bands): 99 s on 4 vCPUs (AMD EPYC)."]}}